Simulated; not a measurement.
{"formula": "KAgTcBr6", "space_group": "P-31c", "property": "magnetic ground state among collinear orders", "method": {"name": "r²SCAN+rVV10", "program": "dft", "known_error": "On insulators without a U in our tests, it told rightly whether a magnet has a net moment or is an antiferromagnet in 124 of 135, missed measured ordered moments by 0.4 μB on average, and gave an order to 9 of 22 that really have none. Its competing phases and elements may have used any of our builds. Put on one zero, their energies agreed within 0.13 meV per atom in nine of ten, but about one magnetic run in fifty ended in another state."}, "notes": ["The moments are spins alone, and a site's is that within a sphere whose radius is about 0.4 of its atom's shortest bond. That holds only a third to three quarters of a 4d or 5d ion's spin.", "Without a U, the gap in r²SCAN+rVV10 of a compound with moments on an open d shell can be several times too narrow."], "caution": "Some of these results are doubtful; see the notes after them.", "values": {"magnetic_order": "antiferromagnetic", "kind_of_order_is_decided_in_this_method": true, "net_moment_μB_per_formula_unit": 0.0, "site_moments_μB": {"Tc": [2.17, -2.17], "Br": [0.03, -0.03]}, "list_of_orders": [{"order": "the ground state's order (spins opposed in 2/3 of the Tc–Tc pairs at 7.09 Å and 2/3 at 7.73 Å)", "energy_meV_per_magnetic_atom": -7.3}, {"order": "spins opposed in 2/3 of the Tc–Tc pairs at 7.09 Å and 1/3 at 7.73 Å", "energy_meV_per_magnetic_atom": -7.1}, {"order": "spins opposed in 2/3 of the Tc–Tc pairs at 7.09 Å and half at 7.73 Å", "energy_meV_per_magnetic_atom": -6.9}, {"order": "spins opposed in none of the Tc–Tc pairs at 7.09 Å and all at 7.73 Å", "energy_meV_per_magnetic_atom": -1.2}, {"order": "parallel spins", "energy_meV_per_magnetic_atom": 0}]}, "structure": {"cell": {"a": 7.091, "c": 13.104}, "sites": [["K", "2b", 0, 0, 0], ["Ag", "2c", "1/3", "2/3", 0.25], ["Tc", "2d", "2/3", "1/3", 0.25], ["Br", "12i", 0.0346, 0.3888, 0.6378]], "relaxed_in": "r²SCAN+rVV10", "starting_structure": "a calculated one from the Alexandria database"}, "ground_state": {"method": "r²SCAN+rVV10", "program": "dft", "energy_above_hull_meV_per_atom": 56}, "notes_on_the_results": {"notes": ["By their coarse meshes of k-points, the list's energies can be several meV off.", "Spins are opposed in 2/3 of the Tc–Tc pairs at 7.09 Å and in 2/3 at 7.73 Å. The spins form alternating (110) layers, 3.5 Å apart. With its spins parallel, the net moment is 3.00 μB per formula unit, which counts the spin outside the spheres too.", "This is the lowest state found from seven collinear starts. The list's distances and energies, per Tc, are from rougher runs with fewer k-points, on the structure relaxed from parallel spins. With the full k-points, and relaxed only where that promised a gain, this state lies 7.0 meV per Tc below parallel spins. Relaxing this order promised next to no gain, so its structure is the one to which the parallel start relaxed. The list leaves out further states, from −0.7 up."]}}